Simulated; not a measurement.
{"formula": "K2CN4O5", "space_group": "P2_1/c", "property": "Bader charges", "method": {"name": "r²SCAN, with Bader's analysis of the density", "program": "our DFT code", "known_error": "In our tests on over 100 crystals, our DFT code's and VASP's mean charges of an element differed by 0.01 e in the median, and by about 0.3 e at most, in perchlorates, where our DFT code's match a calculation with all the electrons."}, "notes": ["Sites are numbered by element in the order of the structure's list, and are given only where an element's atoms differ by 0.05 e or more.", "A Bader charge is not an oxidation state: in a salt it's usually smaller, and in an alloy it also counts how the atoms share the space.", "Our own script averages the atoms' charges, and gives any maximum of the density on a bond between two like atoms of a non-metal or metalloid to those atoms.", "The remaining notes are on the crystal's structure and ground state.", "The gap in r²SCAN is typically 20 to 30% too narrow, by our tests."], "structure": {"cell": {"a": 6.821, "b": 7.35, "c": 14.076, "beta": 110.03}, "sites": [["K", "4e", 0.1347, 0.0304, 0.2223], ["K", "4e", 0.3432, 0.2435, 0.4848], ["C", "4e", 0.2304, 0.6084, 0.1349], ["N", "4e", 0.1626, 0.7044, 0.9683], ["N", "4e", 0.2825, 0.6123, 0.0478], ["N", "4e", 0.3941, 0.0192, 0.793], ["N", "4e", 0.4127, 0.5603, 0.2131], ["O", "4e", 0.006, 0.7054, 0.4651], ["O", "4e", 0.0633, 0.6483, 0.145], ["O", "4e", 0.2223, 0.7022, 0.893], ["O", "4e", 0.2366, 0.108, 0.7918], ["O", "4e", 0.4491, 0.5134, 0.6272]], "relaxed_in": "r²SCAN", "starting_structure": "a calculated one from the Materials Cloud three-dimensional crystals database, as copied in the data set Massive Atomic Diversity"}, "values": {"mean_charges_e": {"K": 0.89, "C": 1.86, "N": -0.01, "O": -0.72}, "charges_of_unlike_sites_e": {"N1": 0.62, "N2": -0.66, "N3": 0.62, "N4": -0.63, "O1": -0.57, "O2": -1.25, "O3": -0.6, "O4": -0.6, "O5": -0.6}, "mean_basin_volumes_Å3": {"K": 19.7, "C": 4.5, "N": 10.3, "O": 15.9}}, "ground_state": {"method": "r²SCAN", "program": "our DFT code", "energy_above_hull_meV_per_atom": 390, "magnetic_order": "none"}, "run_times": {"this_property": ["Our DFT code, r²SCAN single point with Bader charges (48 atoms, 75 k-points): 34 s on 16 vCPUs (Intel Xeon)."]}}